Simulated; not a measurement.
{"formula": "TaMo2O8", "space_group": "Cm", "property": "vacancy", "of": {"defect": "Ta vacancy", "charge": 0}, "method": {"name": "r²SCAN+U (U = 2.7 eV on Mo) supercell, relaxed in a fixed cell", "program": "dft", "known_error": ""}, "notes": ["Only the neutral defect was calculated, though in a crystal with a gap a charged one may cost less.", "The values leave out spin–orbit coupling.", "The remaining notes are on the crystal's structure and ground state.", "The gap in r²SCAN+U may be too narrow, but a U on Mo or W can also open a gap in a crystal that is really a metal.", "r²SCAN+U can choose the wrong magnetic order, or give one to a crystal that really has none.", "A U can give moments to a compound with one d electron that really has none, as it does the metal SrVO₃, and VO₂, whose ions really pair."], "caution": "Some of these results are doubtful; see the notes after them.", "structure": {"cell": {"a": 9.423, "b": 5.896, "c": 6.397, "beta": 96.24}, "sites": [["Ta", "2a", 0, 0, 0], ["Mo", "2a", 0.3617, 0, 0.3067], ["Mo", "2a", 0.6281, 0, 0.7107], ["O", "2a", 0.175, 0, 0.2404], ["O", "2a", 0.4055, 0, 0.5822], ["O", "2a", 0.6746, 0, 0.463], ["O", "2a", 0.8196, 0, 0.8572], ["O", "4b", 0.0837, 0.2287, 0.8494], ["O", "4b", 0.4309, 0.2476, 0.1986]], "relaxed_in": "r²SCAN+U (U = 2.7 eV on Mo)", "starting_structure": "a calculated one from the Alexandria database"}, "values": {"formation_energy_with_its_atom_put_in_its_element_eV": null, "element_as": null, "change_of_net_moment_muB": null}, "ground_state": {"method": "r²SCAN+U", "program": "dft", "energy_above_hull_meV_per_atom": 44, "magnetic_order": "antiferromagnetic"}, "notes_on_the_results": {"notes": ["Those differ slightly, which adds to the error of any difference between the runs, and can by itself fail a check.", "Its energy isn't settled. With the atom put back, the supercell doesn't return to the crystal's state, but stays 0.60 eV above it. In a supercell of 88 atoms that repeats every 11.8 Å, the calculation gave 8.23 eV for the vacancy, against bcc Ta (space group Im-3m). Relaxed again without the vacancy, the supercell stays 0.60 eV above the undistorted crystal, so the vacancy is set against the undistorted one, with only 0.05 eV taken off for that. The cell's net moment changed by 3.00 μB. A lone vacancy's energy in this crystal may be very different, so nothing here counts as a value. A learned potential (PET-OMat) gave DFT its first guess. Five further starting structures for DFT had a new bond or two between the vacancy's anions, or one anion moved into the empty site. Those gave no clearly lower form."]}, "run_times": {"this_property": ["The learned potential PET-OMat, relaxations of a supercell with a vacancy (87 atoms, 1 defect position): 3.4 min on 16 vCPUs (AMD EPYC).", "r²SCAN+U relaxation in a fixed cell, 22 runs (6 k-points, spin-polarised): from 3.4 min (87 atoms, 15 steps) to 15 min (87 atoms, 19 steps) on 16 vCPUs, summing to 2.8 h.", "r²SCAN+U single point (22 atoms, 24 k-points, spin-polarised): 15 s on 4 vCPUs (Intel Xeon).", "r²SCAN+U single point, 8 runs (spin-polarised): from 21 s (22 atoms, 64 k-points) to 3.0 min (88 atoms, 16 k-points) on 16 vCPUs, summing to 13 min.", "r²SCAN+U relaxation in a fixed cell (87 atoms, 6 k-points, spin-polarised, 12 steps): 22 min on 16 vCPUs (Intel Xeon).", "Together these used 55 vCPU-hours.", "Its runs, timed or not, include those on the perfect crystal, but not any shared ones behind its element's energy."]}}